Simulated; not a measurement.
{"material": "amorphous SiO₂/largely crystalline HfO₂ with an oxide layer of 75% Y and 25% Mg", "family": "dipole layers between amorphous silica and largely crystalline hafnia", "design": {"dopant": "Mg", "codopant": "Y", "share": 75}, "added_cations_1e14_per_cm2": {"Mg": 1.81, "Y": 5.44}, "method": "Learned potentials made this structure. NEP89 quenched the two films, and PET-MAD relaxed them, and then, with every mass set to 25 u, melted the middle of the stack at 5000 K, held it at 3200 K for 4.5 ps, cooled it to 1400 K in 9 ps and then to 100 K, and relaxed it. r²SCAN at 500 eV (PAW, Γ point, dipole correction) then relaxed it for up to 12 steps, towards 0.12 eV/Å. Atoms tagged 0 stayed where the potentials put them, and those tagged 2 moved as one body. The undoped stacks' and crystalline oxides' values were calculated beforehand in the DFT code, with the same PAW files. A threshold shift is the vacuum step of a blank, which is the same stack with a layer of HfO₂, less this stack's.", "check_against_measurements": "This method missed its check: for six elements, differences between mean shifts were 0.32 V off, where 0.25 was allowed and predicting no change gives 0.44. That supports a large change's direction, and not its size. The other quantities are unchecked. Measured with Y alone, in other stacks: −0.14 V for 0.1 nm of its oxide, and −0.22 V for 0.7 nm (Zheng et al., IEEE Transactions on Electron Devices, 2022).", "limits": "There is no silicon channel, gate metal or fixed charge, and the layer was put at the interface by hand. The potentials have no explicit long-range electrostatics. PET-MAD's energies favour large dipoles more than r²SCAN's do, so it probably exaggerates differences between layers. The slab's free faces can set its gap. The melt's height is fixed by an assumed volume for each oxide, which the added thickness mostly repeats.", "note": "This is one small glass. Its step scatters from glass to glass by 0.6 to 1.2 V, depending on the layer, so only the mean of many is a prediction. A state's shares are as the DFT code divides it among the atoms, and another division would give other shares.", "zero_of_the_shifts": "The blank only adds HfO₂ to HfO₂, which should shift nothing, yet its vacuum step lies 0.26 ± 0.05 V from that of the stack with no layer, for an unknown cause. So the zero of these shifts is unsure by about that much, and those from the blank were mostly more negative than the measured ones.", "threshold_shift_of_all_cells_V": {"mean": -0.417, "standard_error": 0.074, "cells": 127, "mean_from_the_stack_with_no_layer": -0.151}, "r2SCAN": {"vacuum_step_hafnia_less_silica_eV": -1.194, "slab_gap_eV": 3.364, "highest_filled_state_shares": {"O": 0.94, "Si": 0.05, "Hf": 0.0, "Y": 0.0, "Mg": 0.0}, "lowest_empty_state_shares": {"O": 0.43, "Si": 0.01, "Hf": 0.54, "Y": 0.02, "Mg": 0.01}, "threshold_shift_V": 0.187, "largest_force_left_eV_per_angstrom": 0.048, "dopants": {"Mg": {"effective_coordination_number": 3.93, "oxygen_bond_angstrom": 1.978, "share_of_its_oxygens_on_Si": 0.88, "share_of_its_oxygens_on_Hf": 0.25}, "Y": {"effective_coordination_number": 5.46, "oxygen_bond_angstrom": 2.269, "share_of_its_oxygens_on_Si": 0.57, "share_of_its_oxygens_on_Hf": 0.6}}, "Si_O_Si_bridges": 38, "oxygens_on_one_Si": 20, "O_O_bonds": 0}, "structure_from_the_learned_potentials": {"cell_angstrom": [10.5, 10.5, 29.0], "elements": "O Si O Si O O O O O O Si O Si O O O O Si O Si O O O Si O O Si O O O O Si Si Si O O Si O Si O O O O O O O Si Si Si O Si O Si Si O Si O O O O Si O Si Si O O O O O O Si O O Hf O O Hf Hf Hf Hf O Hf O O Hf O Hf Hf Hf Hf O Hf O O O Hf O O Hf Hf O O O O O O O O O O O Hf Hf O O O O O Hf O Hf Hf O Hf Hf O O O Hf O O O O O O O Hf O O O O O O O Y Y O O O Y Y O O Y Mg Y O O O O O Mg O", "tags": "0111001110100100101001000110011000001110001100011101000001111011111110112112122221121222211112211221122221221212112122212112111222211211111212111111111111111111111", "positions_angstrom": [[3.092, 1.121, 7.582], [8.655, 0.732, 15.1], [2.441, 5.445, 16.104], [5.554, 9.599, 10.591], [2.183, 6.984, 5.791], [3.866, 6.94, 7.832], [1.659, 2.127, 9.634], [9.334, 2.188, 15.318], [8.669, 3.876, 13.118], [9.058, 6.115, 8.5], [2.546, 9.481, 10.619], [5.565, 9.463, 7.424], [1.804, 0.98, 8.548], [9.644, 8.661, 9.178], [3.583, 2.873, 5.768], [0.832, 9.074, 6.43], [7.717, 5.111, 10.881], [8.568, 6.41, 6.99], [1.857, 10.013, 9.245], [7.041, 9.083, 7.985], [3.903, 4.361, 8.065], [10.286, 1.452, 11.2], [1.005, 6.893, 8.103], [4.42, 4.039, 6.551], [9.868, 6.897, 6.1], [5.921, 9.214, 12.087], [6.084, 1.875, 11.262], [9.535, 0.22, 5.421], [8.294, 2.97, 8.051], [7.671, 1.761, 10.911], [4.067, 9.065, 10.241], [8.001, 0.454, 5.954], [0.483, 0.132, 6.156], [3.167, 1.306, 5.977], [6.786, 10.088, 5.216], [8.024, 4.979, 6.367], [1.701, 6.526, 11.048], [5.836, 1.801, 12.877], [8.066, 6.922, 14.829], [7.524, 7.674, 7.232], [7.779, 2.079, 5.776], [0.487, 0.898, 7.603], [6.772, 9.134, 9.579], [7.071, 8.17, 15.07], [7.997, 10.326, 7.483], [5.934, 3.531, 6.758], [3.774, 6.914, 6.187], [6.103, 4.799, 10.873], [1.388, 1.662, 11.197], [1.962, 8.128, 11.297], [7.532, 3.424, 6.699], [7.608, 5.457, 15.459], [3.947, 5.738, 8.938], [5.308, 9.598, 5.827], [4.627, 8.132, 5.476], [0.841, 7.464, 6.579], [4.285, 0.281, 5.409], [5.556, 3.301, 10.654], [5.36, 0.719, 10.418], [1.83, 2.947, 12.034], [7.848, 5.133, 12.521], [4.343, 5.45, 5.723], [10.162, 7.168, 9.129], [2.055, 4.163, 13.065], [1.846, 5.631, 12.411], [0.192, 6.423, 10.512], [2.779, 5.866, 10.031], [5.315, 5.774, 9.872], [2.13, 1.46, 15.891], [1.712, 0.873, 5.345], [3.126, 6.843, 16.563], [6.146, 4.9, 12.612], [3.754, 3.132, 21.777], [8.52, 10.049, 19.51], [8.751, 1.205, 17.955], [8.954, 8.378, 23.732], [2.955, 10.096, 16.279], [10.251, 3.127, 23.36], [2.34, 8.38, 22.259], [5.003, 3.128, 23.361], [6.474, 10.128, 21.969], [6.763, 1.525, 17.666], [4.798, 9.917, 15.702], [9.003, 6.627, 21.774], [1.522, 10.237, 19.369], [8.954, 1.38, 23.731], [10.251, 6.627, 23.359], [10.252, 10.127, 23.36], [7.588, 1.378, 22.256], [3.804, 3.269, 19.587], [3.424, 10.193, 18.19], [8.746, 3.19, 19.595], [3.485, 3.919, 13.783], [9.003, 10.126, 21.774], [3.705, 8.38, 23.735], [8.676, 6.473, 19.497], [0.273, 3.537, 16.948], [3.704, 4.884, 23.736], [2.338, 4.881, 22.26], [3.87, 6.747, 19.706], [0.499, 1.494, 18.99], [0.895, 4.878, 23.782], [3.704, 1.381, 23.734], [8.954, 4.879, 23.732], [1.226, 6.63, 21.971], [10.018, 4.68, 19.555], [9.004, 3.128, 21.773], [6.148, 8.377, 23.78], [1.087, 9.96, 17.352], [6.476, 3.127, 21.971], [4.748, 6.792, 16.608], [5.002, 10.127, 23.361], [2.859, 3.452, 15.814], [7.83, 8.28, 20.185], [6.147, 1.377, 23.782], [10.208, 6.804, 18.137], [1.225, 3.128, 21.972], [1.226, 10.13, 21.972], [7.589, 4.878, 22.256], [1.11, 3.923, 14.356], [2.338, 1.379, 22.26], [10.113, 8.459, 16.99], [10.312, 9.248, 19.414], [7.588, 8.378, 22.257], [4.621, 10.323, 19.758], [2.512, 4.913, 20.158], [7.807, 1.408, 20.206], [3.754, 10.129, 21.776], [5.002, 6.627, 23.36], [6.474, 6.627, 21.969], [3.754, 6.631, 21.776], [7.644, 4.794, 20.18], [8.307, 0.435, 13.569], [0.896, 8.378, 23.784], [7.274, 6.553, 18.085], [2.864, 1.232, 20.18], [0.154, 1.493, 17.014], [4.864, 5.002, 19.124], [6.438, 10.255, 18.64], [0.896, 1.377, 23.784], [2.538, 8.556, 20.2], [6.147, 4.877, 23.782], [5.041, 8.302, 19.348], [5.157, 1.834, 19.022], [6.212, 10.054, 13.969], [8.965, 1.306, 9.217], [2.474, 8.16, 15.862], [4.921, 3.388, 15.874], [7.154, 0.749, 15.816], [9.657, 4.326, 15.199], [6.08, 4.982, 17.164], [9.559, 7.204, 15.448], [7.428, 3.387, 17.96], [6.279, 8.4, 17.302], [8.863, 1.964, 12.448], [1.209, 5.053, 18.32], [8.281, 6.515, 13.231], [2.283, 0.322, 11.576], [2.628, 6.862, 18.137], [2.838, 3.396, 17.881], [9.797, 10.304, 15.76], [5.332, 3.464, 13.847], [8.402, 8.994, 17.648]]}, "structure_after_r2SCAN": {"cell_angstrom": [10.5, 10.5, 29.0], "elements": "O Si O Si O O O O O O Si O Si O O O O Si O Si O O O Si O O Si O O O O Si Si Si O O Si O Si O O O O O O O Si Si Si O Si O Si Si O Si O O O O Si O Si Si O O O O O O Si O O Hf O O Hf Hf Hf Hf O Hf O O Hf O Hf Hf Hf Hf O Hf O O O Hf O O Hf Hf O O O O O O O O O O O Hf Hf O O O O O Hf O Hf Hf O Hf Hf O O O Hf O O O O O O O Hf O O O O O O O Y Y O O O Y Y O O Y Mg Y O O O O O Mg O", "tags": "0111001110100100101001000110011000001110001100011101000001111011111110112112122221121222211112211221122221221212112122212112111222211211111212111111111111111111111", "positions_angstrom": [[3.092, 1.121, 7.582], [8.852, 1.055, 15.076], [2.739, 5.823, 16.026], [5.591, 9.742, 10.598], [2.183, 6.984, 5.791], [3.866, 6.94, 7.832], [1.771, 2.142, 9.637], [9.488, 2.524, 15.348], [8.81, 4.155, 13.071], [9.058, 6.115, 8.5], [2.562, 9.533, 10.639], [5.565, 9.463, 7.424], [1.804, 0.98, 8.548], [9.621, 8.672, 9.111], [3.583, 2.873, 5.768], [0.832, 9.074, 6.43], [7.785, 5.269, 10.801], [8.568, 6.41, 6.99], [1.851, 10.025, 9.262], [7.041, 9.083, 7.985], [3.903, 4.361, 8.065], [10.301, 1.518, 11.1], [1.005, 6.893, 8.103], [4.42, 4.039, 6.551], [9.868, 6.897, 6.1], [6.008, 9.419, 12.092], [6.14, 2.023, 11.222], [9.535, 0.22, 5.421], [8.294, 2.97, 8.051], [7.722, 1.91, 10.888], [4.102, 9.192, 10.289], [8.001, 0.454, 5.954], [0.483, 0.132, 6.156], [3.167, 1.306, 5.977], [6.786, 10.088, 5.216], [8.024, 4.979, 6.367], [1.712, 6.567, 11.018], [5.906, 1.976, 12.836], [8.282, 7.242, 14.656], [7.524, 7.674, 7.232], [7.779, 2.079, 5.776], [0.487, 0.898, 7.603], [6.781, 9.223, 9.578], [7.354, 8.519, 14.982], [7.997, 10.326, 7.483], [5.934, 3.531, 6.758], [3.774, 6.914, 6.187], [6.178, 4.946, 10.834], [1.4, 1.713, 11.184], [2.014, 8.154, 11.28], [7.532, 3.424, 6.699], [7.828, 5.812, 15.348], [3.947, 5.738, 8.938], [5.308, 9.598, 5.827], [4.627, 8.132, 5.476], [0.841, 7.464, 6.579], [4.285, 0.281, 5.409], [5.62, 3.452, 10.63], [5.409, 0.862, 10.381], [1.75, 2.977, 12.104], [7.958, 5.373, 12.436], [4.343, 5.45, 5.723], [10.156, 7.187, 9.109], [2.128, 4.238, 13.048], [1.859, 5.68, 12.375], [0.191, 6.494, 10.512], [2.768, 5.862, 10.012], [5.325, 5.871, 9.841], [2.358, 1.841, 15.874], [1.712, 0.873, 5.345], [3.403, 7.232, 16.503], [6.254, 5.103, 12.558], [4.137, 3.635, 21.697], [8.957, 10.498, 19.441], [9.048, 1.42, 17.803], [9.338, 8.881, 23.652], [3.174, 10.476, 16.207], [10.634, 3.63, 23.28], [2.723, 8.883, 22.179], [5.386, 3.631, 23.282], [6.858, 10.631, 21.89], [7.108, 1.911, 17.671], [4.981, 10.239, 15.587], [9.387, 7.13, 21.694], [1.81, 10.659, 19.321], [9.337, 1.883, 23.652], [10.634, 7.13, 23.28], [10.636, 10.63, 23.281], [7.971, 1.88, 22.176], [4.109, 3.648, 19.518], [3.712, 10.65, 18.079], [9.061, 3.762, 19.542], [3.609, 4.014, 13.652], [9.386, 10.629, 21.694], [4.088, 8.883, 23.655], [9.043, 7.032, 19.346], [0.436, 3.912, 16.991], [4.088, 5.387, 23.656], [2.722, 5.384, 22.18], [4.243, 7.121, 19.615], [0.712, 1.864, 18.957], [1.278, 5.381, 23.702], [4.088, 1.884, 23.654], [9.338, 5.382, 23.653], [1.609, 7.132, 21.891], [10.359, 5.232, 19.534], [9.388, 3.631, 21.694], [6.531, 8.88, 23.7], [1.303, 10.326, 17.325], [6.86, 3.63, 21.891], [5.027, 7.224, 16.521], [5.386, 10.63, 23.281], [3.111, 3.812, 15.781], [8.151, 8.759, 20.107], [6.53, 1.88, 23.703], [10.569, 7.212, 17.926], [1.609, 3.631, 21.893], [1.609, 10.633, 21.892], [7.972, 5.38, 22.176], [1.292, 4.151, 14.427], [2.721, 1.882, 22.18], [10.452, 8.778, 16.67], [10.695, 9.599, 19.597], [7.971, 8.881, 22.177], [4.909, 10.661, 19.654], [2.872, 5.368, 20.083], [8.194, 1.918, 20.075], [4.137, 10.632, 21.696], [5.385, 7.13, 23.28], [6.858, 7.13, 21.889], [4.138, 7.134, 21.696], [7.981, 5.341, 20.09], [8.461, 0.807, 13.547], [1.28, 8.881, 23.704], [7.606, 6.954, 17.965], [3.157, 1.713, 20.097], [0.393, 1.854, 16.962], [5.194, 5.389, 19.022], [6.773, 10.645, 18.612], [1.28, 1.88, 23.704], [3.008, 9.096, 20.114], [6.53, 5.38, 23.702], [5.389, 8.678, 19.195], [5.476, 2.25, 18.958], [6.401, 10.359, 13.911], [8.943, 1.292, 9.204], [2.619, 8.518, 15.857], [5.155, 3.786, 15.783], [7.373, 0.994, 15.835], [9.829, 4.647, 15.22], [6.369, 5.387, 17.074], [9.812, 7.489, 15.196], [7.798, 3.801, 17.847], [6.656, 8.826, 17.221], [8.972, 2.258, 12.35], [1.521, 5.468, 18.258], [8.349, 6.812, 13.055], [2.252, 0.358, 11.605], [2.956, 7.243, 18.092], [3.095, 3.782, 17.832], [10.072, 10.628, 15.592], [5.48, 3.673, 13.783], [8.859, 9.284, 17.621]]}, "run_times": ["melt and quench of 2 cells with the learned potential PET-MAD, 64 runs (163 atoms): 2,088 to 6,359 s each on 4 vCPUs (AMD EPYC, Intel Xeon).", "r²SCAN relaxation, 127 runs (163 atoms): 118 to 863 s each on 16 vCPUs (AMD EPYC, Intel Xeon).", "HSE06 single point, 4 runs (163 atoms): 732 to 803 s each on 16 vCPUs (AMD EPYC, Intel Xeon)."]}